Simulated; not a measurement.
{"formula": "Ba2BiAlS5", "space_group": "Pnma", "property": "surface energy and band edges", "of": {"face": "(1 0 0)", "termination": "S, with Bi at 0.25 Å beneath it as cut"}, "method": {"name": "r²SCAN+rVV10 on a slab, with HSE06 for the band edges that are marked so", "program": "dft", "known_error": "In our tests on ten faces, ionisation energies were on average 0.4 eV off in HSE06 and 0.8 in r²SCAN, and up to 1.1 and 1.7 too low (MgO), and seven faces' affinities 0.3 and 0.4 eV off on average, and up to 0.9 and 1.2; the surface energy is untested."}, "notes": ["The band edges are the crystal's own, and leave out the face's states in the gap.", "The cut isn't flat, but goes round some atoms.", "The cut breaks 10.1 Ba–S (3.27 to 3.40 Å) and 5.0 Bi–S (3.06 Å) bonds per nm², besides 2.5 Bi–S (3.28 Å) contacts, for the two new faces together.", "The slab is bare and stoichiometric. A learned potential (PET-OMat) chose its cut and starting positions, from which r²SCAN+rVV10 relaxed it, with its middle held. A reconstruction may have been missed.", "The remaining notes are on the crystal's structure and ground state.", "Without spin–orbit coupling, the gap in r²SCAN+rVV10 of a compound of Pb, Bi or Po can be far wider than the real one, as it is in PbTe and Bi₂Te₃.", "With spin–orbit coupling a gap in r²SCAN+rVV10 is usually too narrow, so it needn't be nearer the real one than the gap without."], "caution": "The crystal's structure or ground state is in some doubt; see the notes after the results.", "structure": {"cell": {"a": 12.151, "b": 8.916, "c": 8.901}, "sites": [["Ba", "8d", 0.1774, 0.0094, 0.114], ["Bi", "4c", 0.4842, 0.25, 0.9595], ["Al", "4c", 0.4054, 0.25, 0.3246], ["S", "4c", 0.0046, 0.25, 0.9695], ["S", "4c", 0.2265, 0.25, 0.3781], ["S", "4c", 0.2859, 0.25, 0.869], ["S", "8d", 0.0549, 0.5506, 0.6768]], "relaxed_in": "r²SCAN+rVV10", "starting_structure": "a guess, made by putting other elements into another crystal's structure, and relaxing or resizing it with learned potentials", "slab": {"atoms": 72, "thickness_A": 24.3, "surface_cell": {"a": 8.92, "b": 8.9, "gamma": 90.0}}}, "values": {"surface_energy_J_per_m2": 0.54, "ionisation_energy_eV": 6.22, "electron_affinity_eV": 3.41, "ionisation_energy_hse06_eV": 6.52, "electron_affinity_hse06_eV": 3.2, "gap_at_face_eV": 2.48, "filled_surface_states_above_valence_top_eV": 0.33, "tensile_surface_stress_averaged_over_directions_N_per_m": 0.3, "outer_atoms_move_out_from_slab_middle_A": {"S": -0.23}}, "ground_state": {"method": "r²SCAN+rVV10", "program": "dft", "energy_above_hull_meV_per_atom": 0, "magnetic_order": "none"}, "notes_on_the_results": {"notes": ["The values leave out spin–orbit coupling, which takes the crystal's gap from 2.81 to 2.42 eV, and can move both band edges.", "The remaining notes are on the crystal's structure and ground state.", "The ground state's band edges weren't searched for again with spin–orbit coupling, so its gap with that may be too wide."]}, "run_times": {"this_property": ["The learned potential PET-OMat, first guess at the structure, which DFT may not use (36 atoms): 11 s on 4 vCPUs (AMD EPYC).", "The learned potential PET-OMat, screening and relaxations of candidate slabs, 3 runs (at most 128 atoms): from 69 s (1 face) to 9.4 min (12 faces) on 16 vCPUs (AMD EPYC), summing to 12 min.", "r²SCAN+rVV10 relaxation in a fixed cell, 6 runs (4 k-points, cell with vacuum): from 23 s (36 atoms, 5 steps) to 93 s (108 atoms, 5 steps) on 16 vCPUs (AMD EPYC), summing to 5.2 min.", "r²SCAN+rVV10 single point, 12 runs: from 10 s (36 atoms, 16 k-points) to 41 s (108 atoms, 6 k-points, cell with vacuum) on 16 vCPUs, summing to 4.2 min.", "r²SCAN+rVV10 single point with band energies, 4 runs: from 10 s (36 atoms, 18 k-points, bands at 1 k-point) to 2.4 min (108 atoms, 4 k-points, bands at 12 k-points, cell with vacuum) on 16 vCPUs, summing to 6.2 min.", "r²SCAN+rVV10 single point with band energies (36 atoms, 8 k-points, bands at 1 k-point): 17 s on 4 vCPUs (AMD EPYC).", "HSE06 single point with band energies (36 atoms, 8 k-points, bands at 2 k-points): 61 s on 32 vCPUs (Intel Xeon).", "HSE06 single point, 3 runs (cell with vacuum): from 59 s (72 atoms, 1 k-point) to 1.9 min (72 atoms, 2 k-points) on 16 vCPUs, summing to 4.2 min.", "Together these used 9.1 vCPU-hours.", "These runs were for 3 cuts of its faces together."]}}